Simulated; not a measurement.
{"formula": "BeBr2", "space_group": "Ibam", "property": "lattice thermal conductivity", "of": {"temperature_K": 600}, "method": {"name": "the phonons' Boltzmann equation with three-phonon, four-phonon and isotope scattering, and wave-like tunnelling between branches, on forces from r²SCAN+rVV10", "program": "The DFT code, phono3py 4.13 and FourPhonon 1.3, with our own scripts for the force constants", "known_error": "In our test of r²SCAN+rVV10 near 300 K on 14 crystals of layers or chains, and none of molecules, it was typically a factor of 1.4 from the measured value, and mostly too high."}, "notes": ["The conductivity is a mean over directions, for the perfect lattice as it is at 0 K, whether or not that survives to this temperature.", "The force constants were fitted to the forces in 156 randomly displaced supercells, with Born charges found by perturbation theory with r²SCAN.", "The strongest bonds set the cubic forces' share, which says little of a loosely held atom.", "The carriers' medians are weighted by the heat that each mode carries, and that of the free path needn't be the product of the other two. These medians follow whichever modes still carry the heat, so more scattering can raise them.", "Branches are counted from the lowest at each wavevector.", "The phonons' mesh has 2,002 wavevectors, and a listed mode's share of the heat is that of all its equivalent wavevectors together. The modes nearest Γ also stand for the longer waves that the mesh misses, so their shares, and those of the lowest frequencies, depend on the mesh. The four-phonon rates are sampled at random, so the lifetime and share of a mode that is scattered mostly that way can be far off.", "Tunnelling between branches is in the conductivity, and is left out of the shares of the heat and of the medians.", "The grains' walls are taken to scatter every phonon.", "Wavevectors q are in the reciprocal axes of the conventional cell.", "The remaining notes are on the crystal's structure and ground state.", "The gap of a halide in r²SCAN+rVV10 is typically 25 to 35% too narrow, by our tests."], "caution": "Some of these results are doubtful; see the notes after them.", "structure": {"cell": {"a": 5.492, "b": 10.362, "c": 5.52}, "sites": [["Be", "4a", 0, 0, 0.25], ["Br", "8j", 0.2185, 0.1162, 0]], "relaxed_in": "r²SCAN+rVV10", "starting_structure": "a measured one from the Crystallography Open Database"}, "values": {"conductivity_W_per_m_K": 1.2, "conductivity_by_axis_W_per_m_K": {"a": null, "b": null, "c": 3.0}, "isotopically_pure_conductivity_W_per_m_K": 1.2, "conductivity_in_100_nm_grains_W_per_m_K": 1.1, "frequency_below_which_heat_is_carried_in_100_nm_grains_cm-1": {"50%": 90, "90%": 451}, "percent_of_heat_by_the_lowest_three_branches_in_100_nm_grains": 34, "lattice_thermal_diffusivity_mm2_per_s": 0.8, "isochoric_heat_capacity_MJ_per_m3_K": 1.52, "heat_carriers": {"median_free_path_nm": 4.1, "median_speed_km_per_s": 2.6, "median_lifetime_ps": 2.0, "percent_of_heat_capacity_that_carries_half_the_heat": 5.1}, "frequency_below_which_heat_is_carried_cm-1": {"50%": 82, "90%": 438}, "percent_of_heat_by_frequency_cm-1": {"0 to 100": 65, "100 to 200": 24, "200 to 300": 0, "300 to 400": 0, "400 to 500": 5, "500 to 600": 5}, "percent_of_heat_by_branch": {"1": 8, "2": 9, "3": 20, "4": 8, "5": 2, "6": 6, "7 to 18": 47}, "modes_that_carry_the_most_heat": [{"branch": 3, "at": "q = (0, 0, 1/11)", "equivalent_wavevectors": 2, "frequency_cm-1": 22, "speed_km_per_s": 3.9, "lifetime_ps": 24, "percent_of_heat": 1.9}, {"branch": 3, "at": "q = (0, 1/7, 1/11)", "equivalent_wavevectors": 4, "frequency_cm-1": 23, "speed_km_per_s": 3.6, "lifetime_ps": 14, "percent_of_heat": 1.5}, {"branch": 3, "at": "q = (1/13, 0, 1/11)", "equivalent_wavevectors": 4, "frequency_cm-1": 22, "speed_km_per_s": 3.7, "lifetime_ps": 11, "percent_of_heat": 1.3}, {"branch": 3, "at": "q = (1/13, 1/7, 1/11)", "equivalent_wavevectors": 8, "frequency_cm-1": 24, "speed_km_per_s": 3.4, "lifetime_ps": 7.5, "percent_of_heat": 1.2}, {"branch": 3, "at": "q = (1/13, 1/7, 2/11)", "equivalent_wavevectors": 8, "frequency_cm-1": 43, "speed_km_per_s": 3.6, "lifetime_ps": 6.2, "percent_of_heat": 1.0}, {"branch": 3, "at": "q = (0, 1/7, 2/11)", "equivalent_wavevectors": 4, "frequency_cm-1": 43, "speed_km_per_s": 3.7, "lifetime_ps": 7.5, "percent_of_heat": 0.6}, {"branch": 3, "at": "q = (1/13, 0, 2/11)", "equivalent_wavevectors": 4, "frequency_cm-1": 43, "speed_km_per_s": 3.7, "lifetime_ps": 7.3, "percent_of_heat": 0.6}, {"branch": 3, "at": "q = (1/13, 2/7, 2/11)", "equivalent_wavevectors": 8, "frequency_cm-1": 45, "speed_km_per_s": 3.4, "lifetime_ps": 4.2, "percent_of_heat": 0.6}], "heat_capacity_weighted_anharmonic_linewidth_percent_of_frequency": 7.1, "that_linewidth_without_four_phonon_scattering_percent": 3.8, "cubic_forces_at_classical_thermal_displacements_percent_of_harmonic": 28, "four_phonon_percent_of_heat_carrying_phonons_scattering": 36, "tunnelling_percent_of_conductivity": 13}, "ground_state": {"method": "r²SCAN+rVV10", "program": "dft", "energy_above_hull_meV_per_atom": 0, "magnetic_order": "none"}, "notes_on_the_results": {"notes": ["The lowest value by direction isn't settled, since much of it is tunnelling between modes, which this method overestimates across weakly bound layers or chains. So only the highest counts as a value. The middle principal value, 0.33, may be too high, since 24% of it is tunnelling between modes, which this method overestimates across weakly bound chains or molecules.", "The conductivity would be 66% higher without four-phonon scattering, and unchanged in the relaxation-time approximation.", "Our own correction for the longest sound waves, which phono3py's mesh samples poorly, gives 3% of the conductivity.", "Tunnelling isn't calculated again for the mean values without four-phonon scattering, with one isotope of each element and in grains, but is held at 0.16 W/(m K).", "By the fitted force constants, the lowest optical mode at Γ is 53 cm⁻¹, with 100% of its kinetic energy on Br; and the lowest mode of the waves that double the cell, at q = (1/2, 1/2, 0), is 28 cm⁻¹, moving the atoms mostly along c, with 95% of its kinetic energy on Br. Under 40 cm⁻¹ the fit can be off by tens of cm⁻¹, and can hide a weak instability.", "At 600 K its phonons are strongly damped. Heat then also shifts their frequencies, which is left out, and can change the value by a third or more.", "A separate calculation of its harmonic spectrum, by frozen waves, found no imaginary mode at its own wavevectors.", "The remaining notes are on the crystal's structure and ground state.", "Learned potentials relaxed some other structures of this formula and put them higher, and DFT didn't calculate them, so one may still be lower."]}, "run_times": {"this_property": ["Drawing of randomly displaced supercells: 1 s on 4 vCPUs (AMD EPYC).", "r²SCAN+rVV10 single point, 156 runs: from 5 s (24 atoms, 4 k-points) to 18 s (30 atoms, 6 k-points) on 4 vCPUs (AMD EPYC), summing to 25 min.", "r²SCAN+rVV10 single point, 4 runs (30 atoms): from 5 s to 10 s (both of those: 2×2×2 k-mesh) on 16 vCPUs (AMD EPYC), summing to 31 s.", "r²SCAN DFPT permittivity and Born charges with their ground state (6 atoms, 72 k-points, further k-points of its own for the field's response): 9 s on 4 vCPUs (AMD EPYC).", "phono3py and FourPhonon, phonon Boltzmann transport with three-phonon scattering and randomly sampled four-phonon processes, after a fit of force constants to given forces (6 atoms, 2,002 three-phonon q-points): 3.8 min on 16 vCPUs (Intel Xeon).", "Together these used 2.8 vCPU-hours."]}}